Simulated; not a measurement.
{"material": "Y on AlGaAs₂(001)", "family": "semiconductors under one contact", "design": {"semiconductor": "AlGaAs2", "face": "(001)", "contact": "Y"}, "name": "Y on AlGaAs₂(001)", "semiconductor": "AlGaAs2", "semiconductor_face": "(001)", "contact": "Y", "contact_structure": "hcp", "contact_space_group": "P6_3/mmc", "spin": "none, so any magnetic order is left out", "terminating_element": null, "segregated_element": null, "method": "Periodic cells of alternating semiconductor and contact, each with two interfaces and its own orientation of the contact, which takes the strain. The learned potential PET-MAD chose each cell's endings and arrangement. Our DFT code then relaxed all but the semiconductor's middle in r²SCAN (PAW, 480 eV). A barrier joins r²SCAN's Fermi level to the bulk's HSE06 band edges through the electrostatic potential in that middle, with spin–orbit coupling in the valence edge. It and the interface energy are means of the cell's two interfaces. The interface energy is against the bulk semiconductor and the strained contact, whose strain energy is the learned potential's, at the chemical potentials given, which are in the middle of any range that is left free, and against the pure element for any added atoms. That with no reservoir has each cell at the potentials that favour it least, of those that the two crystals allow with the difference between the two mixed elements held as given. A relaxation has settled once its forces are under 0.12 eV/Å and the next step promises under 0.03 eV, or once they are under 0.35 eV/Å and two steps have gained under 0.03 eV.", "check_against_measurements": {"summary": "The calculated electron barriers were compared with 84 published values, for cleanly laid metals and a few silicides on 16 semiconductors, and their difference between two semiconductors under one contact was 0.42 eV off (root mean square), or 0.38 eV without two partly finished cases. Diamond, SiC, GaN and ZnO were then set aside, as their barriers had been 0.6 to 1.2 eV off in separate checks of changing the contact, and on the other eleven it was 0.30 eV off, against 0.58 eV for predicting none, with barriers that were 0.16 eV too low on average, and nearly 0.4 eV on ZnS, ZnTe and CdTe. The difference between two contacts on one III–V crystal was worse than predicting none, and so was that between two nitrides or other such compounds on Si or Ge. On Ge, counting a later comparison, six of the seven contacts that were calculated under 0.35 eV measure 0.49 to 0.60. The ordered alloys, InAs, GaSb, AlSb, AlP, BP, BAs, BeTe, CdSe, the polar faces of CdS, compound contacts on any of these but Si and Ge, hole barriers, interface energies and the effect of changing the face are unchecked.", "properties": {"electron barrier": {"bar": "missed, with an error in a change of 0.42 eV, against a bar of 0.40 and 1.50 for predicting no change, once two partly finished cases are counted", "least_change_taken_as_resolved": "0.45 eV"}}, "failed": {"a barrier's change between two contacts on one III–V crystal": "an error in a change of 0.22 eV, against a bar of 0.40 and 0.17 for predicting no change", "a barrier's change between two nitrides or other such compounds on Si or Ge": "an error in a change of 0.36 eV, against a bar of 0.40 and 0.26 for predicting no change"}}, "notes": ["arsenic's chemical potential is against its layers as r²SCAN relaxed them, which lie much further apart than in grey arsenic", "every interface is clean and at 0 K; the search lets the outer 3 to 4 Å of each crystal mix, which for a reactive metal can take up most or all of the contact, as that may be only 11 Å thick", "the search is short and can miss the lowest arrangement, and the barriers have no image lowering or band bending", "the k-mesh is shifted to leave out the zone's centre, so states at a band's very edge aren't sampled; a negative barrier means that the Fermi level lies in the band, and its size is rough", "VASP supplied the band edges' small steps from the k-mesh to the true extrema, and the spin–orbit shift", "the two mixed elements' chemical potentials differ as the energies of formation of AlAs and GaAs do, or as nearly as the contact allows", "AlGaAs₂ is an ordered crystal, which stands for the alloy with equal parts", "a parent compound's calculated gap is 0.2 to 0.4 eV too narrow, so this crystal's is probably narrower than the real alloy's"], "caution": "Some of these results are doubtful; see the notes after them.", "electron_barrier_eV": 0.34, "hole_barrier_eV": 1.4, "hse06_band_gap_eV": 1.74, "interface_energy_J_per_m2": -3.36, "interface_energy_with_no_reservoir_J_per_m2": -3.0, "values_are": "means over the cells", "cells_without_a_result": 0, "barrier_standard_error_eV": 0.1, "barrier_standard_error_is": "from the 0.14 eV by which such a contact's cells usually scatter", "chemical_potentials_against_the_elements_eV": {"Al": -0.79, "Ga": -0.45, "As": -0.45, "Y": 0.0}, "cells": [{"contact_face": "(10-10)", "contact_strains_percent": [2.8, -0.3], "area_angstrom2": 64.5, "formula": "Al15As38Ga16Y30", "electron_barrier_eV": 0.34, "hole_barrier_eV": 1.4, "interface_energy_J_per_m2": -3.4, "k_mesh": [6, 2, 1], "largest_force_eV_per_angstrom": 0.115, "relaxation_settled": true, "thickest_mixed_layer_angstrom": 6.1, "contact_atoms": 30, "contact_atoms_over_3.6_angstrom_from_the_semiconductors": 4, "structure_from_the_learned_potential": {"lattice_angstrom": [[4.015, 4.015, 0.0], [-8.029, 8.029, 0.0], [-2.699, 4.183, 38.224]], "species": ["Y", "Y", "Y", "As", "As", "Al", "Y", "As", "As", "Y", "Y", "As", "Y", "Al", "Al", "Y", "As", "Y", "As", "As", "As", "Ga", "Ga", "Ga", "Ga", "As", "As", "As", "As", "Al", "Al", "Al", "Al", "As", "As", "As", "As", "Ga", "Ga", "Ga", "Ga", "As", "As", "As", "As", "Al", "Al", "Al", "Al", "As", "As", "As", "As", "Ga", "Ga", "Ga", "Ga", "As", "As", "As", "As", "Al", "Al", "Al", "Al", "As", "As", "As", "As", "Y", "Y", "Ga", "Ga", "Y", "Ga", "Ga", "As", "Y", "Y", "As", "Y", "Y", "As", "As", "As", "Y", "Y", "Y", "Y", "Y", "Y", "Y", "Y", "Y", "Y", "Y", "Y", "Y", "Y"], "cartesian_positions_angstrom": [[-0.115, 0.724, -15.5], [-5.754, 5.77, -14.888], [-2.488, 4.486, -14.83], [-0.785, 6.854, -15.18], [1.883, 4.028, -13.625], [-3.554, 7.562, -14.055], [0.033, 2.199, -12.118], [-6.115, 8.161, -13.198], [-2.223, 8.207, -11.974], [-4.239, 6.154, -11.537], [-4.181, 10.345, -12.164], [-2.144, 4.191, -12.104], [-0.114, 6.173, -12.312], [-2.089, 0.381, -10.963], [2.011, 2.04, -9.794], [-2.032, 7.977, -9.157], [-4.033, 5.978, -8.667], [-1.923, 3.992, -9.353], [-3.909, 10.063, -8.635], [0.095, 6.056, -8.743], [-0.086, 1.954, -8.637], [-4.179, 8.05, -7.109], [-4.036, 12.025, -7.158], [-3.991, 3.959, -6.99], [0.184, 4.011, -7.164], [-2.072, 8.026, -5.699], [-6.092, 8.025, -5.671], [2.061, 4.017, -5.666], [-1.911, 4.019, -5.709], [-2.007, 6.022, -4.256], [-2.007, 10.037, -4.256], [2.007, 2.007, -4.256], [2.007, 6.022, -4.256], [0.0, 6.022, -2.844], [-4.015, 6.022, -2.844], [-4.015, 10.037, -2.844], [0.0, 2.007, -2.844], [0.0, 8.029, -1.422], [-4.015, 8.029, -1.422], [0.0, 0.0, -1.422], [0.0, 4.015, -1.422], [-2.007, 8.029, 0.0], [-6.022, 8.029, 0.0], [2.007, 4.015, 0.0], [-2.007, 4.015, 0.0], [-2.007, 6.022, 1.411], [-2.007, 10.037, 1.411], [2.007, 2.007, 1.411], [2.007, 6.022, 1.411], [0.0, 6.022, 2.822], [-4.015, 6.022, 2.822], [-4.015, 10.037, 2.822], [0.0, 2.007, 2.822], [0.0, 8.029, 4.245], [-4.015, 8.029, 4.245], [0.0, 0.0, 4.245], [0.0, 4.015, 4.245], [-1.999, 8.04, 5.717], [-6.031, 8.046, 5.688], [2.004, 3.981, 5.692], [-2.008, 3.984, 5.658], [-1.885, 5.972, 7.047], [-5.98, 6.084, 7.106], [1.923, 5.999, 7.065], [1.926, 1.986, 7.119], [-3.908, 5.974, 8.544], [-4.043, 10.063, 8.579], [-0.104, 2.108, 8.608], [-0.01, 5.974, 8.708], [-1.989, 8.059, 9.665], [-2.092, 3.94, 9.896], [-5.022, 8.548, 10.451], [-7.36, 8.114, 9.923], [1.85, 3.969, 9.998], [-4.366, 6.126, 11.075], [-1.774, 6.134, 11.832], [-2.122, 2.018, 12.38], [0.247, 0.344, 12.837], [-3.692, 8.114, 13.153], [2.336, 2.243, 12.362], [-3.915, 4.253, 13.206], [-0.127, 3.947, 13.113], [-6.138, 6.427, 14.402], [-1.651, 6.194, 14.402], [-3.796, -1.193, 15.793], [-5.035, 10.401, 15.213], [-1.694, 8.326, 16.349], [-2.555, 1.729, 15.418], [-1.953, 4.601, 16.77], [-6.768, 8.203, 16.859], [1.787, 3.709, 18.085], [-0.45, 6.558, 19.178], [-3.876, 9.394, 18.844], [-1.193, 2.975, 20.023], [-3.984, 5.999, 19.437], [-6.781, 8.216, 20.397], [0.194, 5.793, 22.584], [-2.152, 8.613, 21.952], [-5.902, 11.412, 21.259]]}, "structure_relaxed_in_r2scan": {"lattice_angstrom": [[4.015, 4.015, 0.0], [-8.029, 8.029, 0.0], [-2.677, 4.062, 38.085]], "species": ["Y", "Y", "Y", "As", "As", "Al", "Y", "As", "As", "Y", "Y", "As", "Y", "Al", "Al", "Y", "As", "Y", "As", "As", "As", "Ga", "Ga", "Ga", "Ga", "As", "As", "As", "As", "Al", "Al", "Al", "Al", "As", "As", "As", "As", "Ga", "Ga", "Ga", "Ga", "As", "As", "As", "As", "Al", "Al", "Al", "Al", "As", "As", "As", "As", "Ga", "Ga", "Ga", "Ga", "As", "As", "As", "As", "Al", "Al", "Al", "Al", "As", "As", "As", "As", "Y", "Y", "Ga", "Ga", "Y", "Ga", "Ga", "As", "Y", "Y", "As", "Y", "Y", "As", "As", "As", "Y", "Y", "Y", "Y", "Y", "Y", "Y", "Y", "Y", "Y", "Y", "Y", "Y", "Y"], "cartesian_positions_angstrom": [[-0.051, 0.61, -15.435], [-5.832, 5.763, -14.806], [-2.588, 4.531, -14.81], [-0.835, 6.854, -15.129], [1.937, 4.142, -13.476], [-3.69, 7.638, -13.9], [0.076, 2.256, -12.173], [-6.102, 8.144, -12.996], [-2.268, 8.213, -11.882], [-4.232, 6.101, -11.462], [-4.197, 10.418, -11.921], [-2.179, 4.167, -12.102], [-0.158, 6.165, -12.242], [-1.85, 0.621, -10.49], [1.949, 2.111, -9.712], [-1.858, 7.856, -9.064], [-3.996, 6.027, -8.651], [-2.161, 3.757, -9.293], [-3.912, 9.954, -8.624], [0.128, 5.478, -9.304], [-0.14, 1.837, -8.577], [-4.152, 7.999, -7.092], [-4.009, 11.898, -7.142], [-3.952, 3.915, -6.958], [0.148, 3.92, -7.212], [-2.056, 8.035, -5.666], [-6.074, 8.019, -5.646], [2.043, 4.012, -5.687], [-1.893, 4.04, -5.666], [-2.007, 6.022, -4.256], [-2.007, 10.037, -4.256], [2.007, 2.007, -4.256], [2.007, 6.022, -4.256], [0.0, 6.022, -2.844], [-4.015, 6.022, -2.844], [-4.015, 10.037, -2.844], [0.0, 2.007, -2.844], [0.0, 8.029, -1.422], [-4.015, 8.029, -1.422], [0.0, 0.0, -1.422], [0.0, 4.015, -1.422], [-2.007, 8.029, 0.0], [-6.022, 8.029, 0.0], [2.007, 4.015, 0.0], [-2.007, 4.015, 0.0], [-2.007, 6.022, 1.411], [-2.007, 10.037, 1.411], [2.007, 2.007, 1.411], [2.007, 6.022, 1.411], [0.0, 6.022, 2.822], [-4.015, 6.022, 2.822], [-4.015, 10.037, 2.822], [0.0, 2.007, 2.822], [0.0, 8.029, 4.245], [-4.015, 8.029, 4.245], [0.0, 0.0, 4.245], [0.0, 4.015, 4.245], [-1.994, 8.065, 5.693], [-6.03, 8.059, 5.667], [2.002, 3.993, 5.678], [-2.006, 4.001, 5.64], [-1.903, 5.999, 7.03], [-5.98, 6.106, 7.11], [1.915, 6.016, 7.058], [1.919, 1.99, 7.133], [-3.904, 5.952, 8.508], [-4.047, 10.047, 8.551], [-0.123, 2.133, 8.59], [-0.024, 5.999, 8.665], [-2.028, 8.05, 9.656], [-2.141, 3.974, 9.88], [-5.048, 8.51, 10.436], [-7.366, 8.099, 9.838], [1.848, 4.042, 10.021], [-4.358, 6.066, 11.043], [-1.815, 6.156, 11.809], [-2.124, 1.97, 12.302], [0.278, 0.213, 12.769], [-3.735, 8.085, 13.184], [2.28, 2.206, 12.35], [-3.932, 4.231, 13.186], [-0.172, 3.919, 13.105], [-6.138, 6.377, 14.37], [-1.732, 6.211, 14.37], [-3.781, -1.011, 15.784], [-5.066, 10.383, 15.217], [-1.59, 8.386, 16.392], [-2.37, 1.669, 15.359], [-1.98, 4.675, 16.749], [-6.87, 8.179, 16.734], [1.834, 3.666, 18.08], [-0.44, 6.59, 19.317], [-3.923, 9.288, 18.757], [-1.168, 2.878, 19.907], [-3.884, 5.99, 19.506], [-6.846, 8.111, 20.268], [0.079, 5.809, 22.718], [-2.142, 8.517, 21.982], [-6.014, 11.376, 21.256]]}}, {"contact_face": "(10-10)", "contact_strains_percent": [-2.5, -5.4], "area_angstrom2": 96.7, "formula": "Al24As57Ga24Y41", "electron_barrier_eV": 0.34, "hole_barrier_eV": 1.4, "interface_energy_J_per_m2": -3.32, "rough_electron_barriers_at_the_semiconductors_upper_and_lower_faces_from_the_field_in_its_middle_eV": [0.28, 0.4], "depth_of_the_deepest_atom_whose_bonding_differs_from_the_bulks_angstrom": 4.3, "k_mesh": [4, 4, 1], "largest_force_eV_per_angstrom": 0.046, "relaxation_settled": true, "thickest_mixed_layer_angstrom": 8.0, "contact_atoms": 41, "contact_atoms_over_3.6_angstrom_from_the_semiconductors": 1, "structure_from_the_learned_potential": {"lattice_angstrom": [[4.015, 8.029, 0.0], [-8.029, 8.029, 0.0], [0.269, 1.922, 36.752]], "species": ["As", "As", "Y", "Y", "As", "Y", "Y", "Y", "Y", "Al", "As", "As", "Y", "Y", "Y", "As", "As", "Y", "Y", "Y", "As", "Al", "Al", "Al", "Al", "Al", "Y", "As", "As", "As", "As", "As", "As", "Ga", "Ga", "Ga", "Ga", "Ga", "Ga", "As", "As", "As", "As", "As", "As", "Al", "Al", "Al", "Al", "Al", "Al", "As", "As", "As", "As", "As", "As", "Ga", "Ga", "Ga", "Ga", "Ga", "Ga", "As", "As", "As", "As", "As", "As", "Al", "Al", "Al", "Al", "Al", "Al", "As", "As", "As", "As", "As", "As", "Ga", "Ga", "Ga", "Ga", "Ga", "Ga", "As", "As", "As", "As", "As", "As", "Al", "Al", "Al", "Al", "Al", "Al", "As", "As", "As", "As", "As", "As", "Y", "Y", "Y", "Y", "Ga", "Ga", "Ga", "Y", "Y", "As", "As", "Y", "As", "Ga", "Y", "Y", "Y", "Ga", "As", "Ga", "Y", "Y", "Y", "As", "As", "Y", "Y", "Y", "Y", "Y", "As", "Y", "Y", "Y", "Y", "Y", "Y", "Y", "Y", "Y", "Y"], "cartesian_positions_angstrom": [[0.001, 2.747, -15.322], [3.171, 6.266, -14.896], [-0.356, 5.739, -15.063], [-3.187, 11.918, -14.743], [-0.308, 10.685, -15.152], [-4.163, 5.484, -14.654], [1.961, 8.776, -14.763], [-5.677, 9.321, -14.638], [-2.187, 8.562, -14.3], [2.133, 4.757, -13.117], [-2.007, 5.214, -12.665], [-1.934, 12.966, -12.401], [0.017, 10.932, -12.223], [0.004, 2.943, -12.219], [-3.981, 14.859, -12.012], [-6.078, 8.869, -11.839], [2.061, 8.952, -11.857], [-4.016, 6.948, -11.536], [0.079, 6.928, -11.622], [-4.059, 10.837, -11.5], [-1.914, 8.919, -11.474], [2.034, 4.868, -10.39], [-1.986, 4.91, -10.133], [-2.018, 12.941, -9.901], [-2.009, 2.314, -9.748], [-1.881, 10.364, -9.465], [-6.094, 8.175, -9.066], [-4.104, 14.011, -8.874], [0.043, 5.891, -8.859], [-3.967, 5.954, -8.754], [0.043, 2.067, -8.55], [-4.078, 10.08, -8.521], [0.123, 9.949, -8.296], [0.029, 4.037, -7.142], [-0.001, 7.8, -7.167], [-4.044, 12.095, -7.131], [3.837, 8.036, -7.09], [-3.909, 8.031, -7.063], [-3.978, 4.018, -7.025], [-2.023, 12.077, -5.702], [-6.048, 8.009, -5.735], [2.007, 4.047, -5.691], [1.931, 7.983, -5.655], [-1.954, 4.051, -5.677], [-1.954, 7.993, -5.682], [-2.007, 10.037, -4.256], [-6.022, 6.022, -4.256], [-6.022, 10.037, -4.256], [2.007, 6.022, -4.256], [2.007, 10.037, -4.256], [-2.007, 6.022, -4.256], [0.0, 10.037, -2.844], [-4.015, 6.022, -2.844], [-4.015, 10.037, -2.844], [-4.015, 14.051, -2.844], [0.0, 2.007, -2.844], [0.0, 6.022, -2.844], [0.0, 12.044, -1.422], [-4.015, 8.029, -1.422], [-4.015, 12.044, -1.422], [0.0, 0.0, -1.422], [0.0, 4.015, -1.422], [0.0, 8.029, -1.422], [-2.007, 12.044, 0.0], [-6.022, 8.029, 0.0], [2.007, 4.015, 0.0], [2.007, 8.029, 0.0], [-2.007, 4.015, 0.0], [-2.007, 8.029, 0.0], [-2.007, 10.037, 1.411], [-6.022, 6.022, 1.411], [-6.022, 10.037, 1.411], [2.007, 6.022, 1.411], [2.007, 10.037, 1.411], [-2.007, 6.022, 1.411], [0.0, 10.037, 2.822], [-4.015, 6.022, 2.822], [-4.015, 10.037, 2.822], [-4.015, 14.051, 2.822], [0.0, 2.007, 2.822], [0.0, 6.022, 2.822], [0.0, 12.044, 4.245], [-4.015, 8.029, 4.245], [-4.015, 12.044, 4.245], [0.0, 0.0, 4.245], [0.0, 4.015, 4.245], [0.0, 8.029, 4.245], [-2.021, 12.07, 5.638], [-6.02, 8.082, 5.637], [2.001, 4.078, 5.726], [2.008, 8.054, 5.711], [-1.979, 3.938, 5.716], [-2.007, 7.901, 5.695], [-2.134, 9.998, 6.892], [-2.042, 14.118, 6.99], [-6.064, 10.058, 7.069], [-1.958, 5.876, 7.167], [2.03, 6.114, 7.177], [-1.904, 1.968, 7.214], [-0.12, 9.992, 8.336], [-4.043, 6.049, 8.527], [-3.952, 14.043, 8.58], [-4.042, 9.995, 8.603], [0.126, 1.993, 8.724], [0.071, 5.999, 8.949], [-1.985, 11.989, 9.315], [-1.97, 8.116, 9.469], [-5.848, 11.991, 9.714], [-5.992, 7.914, 9.874], [0.987, 7.939, 10.563], [0.16, 10.336, 10.844], [3.292, 6.718, 11.265], [-3.085, 5.23, 11.12], [-0.848, 1.777, 11.486], [-2.157, 13.445, 11.651], [-3.526, 7.946, 11.909], [0.511, 5.541, 12.337], [-6.292, 10.669, 12.242], [-0.866, 8.438, 12.368], [-6.043, 7.641, 13.364], [-0.849, 11.596, 13.296], [-4.348, 12.428, 13.478], [-1.776, 3.975, 13.61], [3.003, 7.25, 13.993], [-3.122, 9.638, 13.969], [-2.457, 6.823, 14.449], [0.945, 9.06, 14.715], [0.512, 2.459, 14.951], [-5.344, 5.685, 15.464], [-5.051, 11.808, 16.328], [-2.148, 11.027, 16.368], [-3.827, 14.6, 16.607], [-2.728, 4.028, 16.469], [-4.882, 8.786, 16.581], [0.881, 5.683, 15.771], [-2.788, 6.796, 17.362], [-3.82, 11.789, 19.114], [-1.353, 1.397, 18.066], [-5.135, 5.798, 18.764], [-7.084, 11.649, 18.587], [-0.246, 7.91, 17.759], [-0.253, 10.696, 19.448], [-6.614, 8.503, 19.754], [-1.853, 5.38, 19.672], [-3.048, 8.718, 19.465], [2.305, 6.386, 19.852]]}, "structure_relaxed_in_r2scan": {"lattice_angstrom": [[4.015, 8.029, 0.0], [-8.029, 8.029, 0.0], [0.331, 1.895, 36.74]], "species": ["As", "As", "Y", "Y", "As", "Y", "Y", "Y", "Y", "Al", "As", "As", "Y", "Y", "Y", "As", "As", "Y", "Y", "Y", "As", "Al", "Al", "Al", "Al", "Al", "Y", "As", "As", "As", "As", "As", "As", "Ga", "Ga", "Ga", "Ga", "Ga", "Ga", "As", "As", "As", "As", "As", "As", "Al", "Al", "Al", "Al", "Al", "Al", "As", "As", "As", "As", "As", "As", "Ga", "Ga", "Ga", "Ga", "Ga", "Ga", "As", "As", "As", "As", "As", "As", "Al", "Al", "Al", "Al", "Al", "Al", "As", "As", "As", "As", "As", "As", "Ga", "Ga", "Ga", "Ga", "Ga", "Ga", "As", "As", "As", "As", "As", "As", "Al", "Al", "Al", "Al", "Al", "Al", "As", "As", "As", "As", "As", "As", "Y", "Y", "Y", "Y", "Ga", "Ga", "Ga", "Y", "Y", "As", "As", "Y", "As", "Ga", "Y", "Y", "Y", "Ga", "As", "Ga", "Y", "Y", "Y", "As", "As", "Y", "Y", "Y", "Y", "Y", "As", "Y", "Y", "Y", "Y", "Y", "Y", "Y", "Y", "Y", "Y"], "cartesian_positions_angstrom": [[-0.002, 2.74, -15.248], [3.046, 6.193, -14.817], [-0.221, 5.694, -15.014], [-3.182, 11.88, -14.756], [-0.286, 10.708, -15.104], [-4.182, 5.503, -14.652], [1.962, 8.779, -14.76], [-5.607, 9.313, -14.625], [-2.138, 8.483, -14.242], [2.14, 4.668, -13.05], [-1.988, 5.238, -12.739], [-1.942, 12.933, -12.386], [0.037, 10.952, -12.163], [0.022, 2.896, -12.115], [-3.981, 14.801, -11.956], [-6.077, 8.816, -11.81], [2.055, 8.915, -11.869], [-4.013, 6.898, -11.532], [0.111, 6.865, -11.58], [-4.04, 10.788, -11.483], [-1.881, 8.868, -11.448], [2.054, 4.84, -10.366], [-2.014, 4.825, -10.193], [-1.997, 12.859, -9.898], [-2.011, 2.22, -9.74], [-1.891, 10.265, -9.435], [-6.076, 8.128, -9.029], [-4.082, 13.97, -8.875], [0.029, 5.858, -8.867], [-3.972, 5.955, -8.768], [0.039, 2.031, -8.533], [-4.076, 10.053, -8.473], [0.129, 9.944, -8.261], [0.03, 4.016, -7.16], [-0.017, 7.774, -7.162], [-4.042, 12.086, -7.136], [3.846, 8.005, -7.067], [-3.961, 8.002, -7.005], [-3.961, 4.051, -7.05], [-2.011, 12.074, -5.7], [-6.077, 8.034, -5.666], [2.004, 4.044, -5.687], [1.92, 7.992, -5.636], [-1.946, 4.047, -5.668], [-1.97, 8.0, -5.654], [-2.007, 10.037, -4.256], [-6.022, 6.022, -4.256], [-6.022, 10.037, -4.256], [2.007, 6.022, -4.256], [2.007, 10.037, -4.256], [-2.007, 6.022, -4.256], [0.0, 10.037, -2.844], [-4.015, 6.022, -2.844], [-4.015, 10.037, -2.844], [-4.015, 14.051, -2.844], [0.0, 2.007, -2.844], [0.0, 6.022, -2.844], [0.0, 12.044, -1.422], [-4.015, 8.029, -1.422], [-4.015, 12.044, -1.422], [0.0, 0.0, -1.422], [0.0, 4.015, -1.422], [0.0, 8.029, -1.422], [-2.007, 12.044, 0.0], [-6.022, 8.029, 0.0], [2.007, 4.015, 0.0], [2.007, 8.029, 0.0], [-2.007, 4.015, 0.0], [-2.007, 8.029, 0.0], [-2.007, 10.037, 1.411], [-6.022, 6.022, 1.411], [-6.022, 10.037, 1.411], [2.007, 6.022, 1.411], [2.007, 10.037, 1.411], [-2.007, 6.022, 1.411], [0.0, 10.037, 2.822], [-4.015, 6.022, 2.822], [-4.015, 10.037, 2.822], [-4.015, 14.051, 2.822], [0.0, 2.007, 2.822], [0.0, 6.022, 2.822], [0.0, 12.044, 4.245], [-4.015, 8.029, 4.245], [-4.015, 12.044, 4.245], [0.0, 0.0, 4.245], [0.0, 4.015, 4.245], [0.0, 8.029, 4.245], [-2.023, 12.097, 5.613], [-6.024, 8.092, 5.628], [2.002, 4.08, 5.709], [2.014, 8.063, 5.69], [-1.98, 3.95, 5.697], [-2.016, 7.912, 5.669], [-2.129, 10.02, 6.851], [-2.055, 14.132, 6.995], [-6.066, 10.065, 7.075], [-1.96, 5.886, 7.17], [2.029, 6.125, 7.173], [-1.894, 1.98, 7.205], [-0.123, 10.057, 8.238], [-4.049, 6.082, 8.507], [-3.948, 14.05, 8.571], [-4.028, 10.024, 8.562], [0.117, 2.006, 8.704], [0.046, 5.99, 8.88], [-1.937, 12.005, 9.338], [-1.941, 8.16, 9.465], [-5.872, 11.999, 9.719], [-5.981, 7.955, 9.914], [0.978, 7.872, 10.521], [0.158, 10.301, 10.77], [3.312, 6.704, 11.26], [-3.015, 5.237, 11.104], [-0.899, 1.734, 11.521], [-2.153, 13.44, 11.665], [-3.527, 7.965, 11.904], [0.566, 5.569, 12.422], [-6.291, 10.612, 12.194], [-0.787, 8.427, 12.352], [-6.03, 7.615, 13.378], [-0.831, 11.521, 13.231], [-4.364, 12.394, 13.484], [-1.77, 3.936, 13.56], [2.996, 7.178, 13.961], [-3.169, 9.608, 13.958], [-2.385, 6.832, 14.436], [0.992, 8.994, 14.714], [0.502, 2.456, 14.966], [-5.285, 5.622, 15.434], [-5.019, 11.773, 16.312], [-2.141, 10.967, 16.341], [-3.766, 14.578, 16.564], [-2.74, 4.003, 16.461], [-4.921, 8.759, 16.621], [0.865, 5.651, 15.874], [-2.75, 6.78, 17.354], [-3.774, 11.802, 19.042], [-1.287, 1.424, 18.022], [-5.082, 5.813, 18.745], [-7.016, 11.635, 18.69], [-0.299, 8.007, 17.744], [-0.258, 10.677, 19.532], [-6.676, 8.444, 19.761], [-1.803, 5.332, 19.644], [-3.111, 8.728, 19.478], [2.349, 6.411, 19.761]]}}], "notes_on_the_results": {"notes": ["in cells 1 and 2 the two interfaces together are rich in the semiconductor's anions, as the search could choose among a face's endings and add atoms; a real contact with fewer to draw on could have another barrier", "in cell 1 part of the thin contact has sheared or left its crystal's sites, and the interface energy includes what that gained", "in all of its cells the two crystals have mixed, so the interface isn't abrupt: the barrier there is that of the mixed layer found, and not of the contact's own crystal and face, and the interface energy includes the heat of that reaction, as far as this thin cell and short search let it go", "the search could add or remove atoms at the chemical potentials given, as if from a reservoir, and the interface energy includes what that gained; had the two crystals been their only source, with pure elements left over or the alloy's proportions shifted, the same cells would give −3.00 J/m², or less if those elements reacted in turn", "in cell 2 the thin contact has sheared, changed its structure or lost its order, as most atoms in its middle have left its crystal's sites, and the interface energy includes what that gained", "along (001) this ordered alloy is a stack of pure planes, and the search tried only three of each face's four endings, so which parent compound's layer meets the contact, and a surplus of up to a plane, may come from that limit or from only a slight preference"]}, "run_times": ["structure search with the learned potential PET-MAD, 2 runs (99 to 146 atoms): 627 to 866 s each on 16 vCPUs (AMD EPYC).", "r²SCAN relaxation in our DFT code, 2 runs (99 to 146 atoms): 132 to 293 s each on 16 vCPUs (AMD EPYC, Intel Xeon).", "r²SCAN single point in our DFT code (99 atoms): 369 s on 16 vCPUs (AMD EPYC).", "r²SCAN single point in our DFT code (146 atoms): 186 s on 60 vCPUs (AMD EPYC)."]}